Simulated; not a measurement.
{"formula": "K3Ce3SnSe8", "space_group": "R-3m", "property": "plasma frequency and Fermi velocity", "method": {"name": "r²SCAN+rVV10", "program": "The DFT code and BoltzTraP2 26.3.1", "known_error": "In our tests on 28 metals, its plasma frequencies missed the measured ones by 13% in the median and were mostly too high, most of all in the magnets Fe and FeSn, at 1.7 and 2.6 times the measured."}, "notes": ["BoltzTraP2 interpolated the bands from 146 irreducible k-points. The sums over the Fermi surface are at 300 K, without spin–orbit coupling. The plasma frequency is Drude's, unscreened. All electrons are taken to have one mean free path λ, which isn't calculated. Correlations that make electrons heavier are left out.", "These are the figures of the magnetic order that is given, and can change much with that order.", "Where Ce's 4f states lie at the Fermi level, their correlation can make the real velocity and plasma frequency far lower.", "The remaining notes are on the crystal's structure and ground state.", "r²SCAN leaves the 4f electron of trivalent Ce at the Fermi level, which can make an insulator a metal. A partly filled 4f shell has several states in r²SCAN, and a calculation can end in one that is up to 0.1 eV per atom above the lowest.", "r²SCAN+rVV10 can give a metal moments that are too large, or that the real one lacks, and can choose the wrong order."], "caution": "The crystal's structure or ground state is in some doubt; see the notes after the results.", "structure": {"cell": {"a": 8.506, "c": 22.956}, "sites": [["K", "9d", 0.5, 0, 0.5], ["Ce", "9e", 0.5, 0, 0], ["Sn", "3a", 0, 0, 0], ["Se", "6c", 0, 0, 0.2623], ["Se", "18h", 0.1743, 0.8257, 0.5988]], "relaxed_in": "r²SCAN+rVV10", "starting_structure": "a calculated one from the Alexandria database"}, "values": {"plasma_frequency_eV": 1.2, "rms_fermi_velocity_1e5_m_per_s": 1.24, "resistivity_times_mean_free_path_1e-16_ohm_m2": 113, "lowest_plasma_frequency_eV": 0.25, "highest_plasma_frequency_eV": 1.45, "resistivity_times_mean_free_path_along_best_axis_1e-16_ohm_m2": 76.8, "resistivity_times_mean_free_path_along_worst_axis_1e-16_ohm_m2": null, "spin_polarisation_of_current_percent": -41}, "ground_state": {"method": "r²SCAN+rVV10", "program": "dft", "energy_above_hull_meV_per_atom": 44, "magnetic_order": "ferromagnetic", "kind_of_order_is_decided_in_this_method": false}, "notes_on_the_results": {"notes": ["The plasma frequency is 1.45 eV in the ab plane and 0.25 along c, with a root mean square of 1.20.", "The resistivity times λ is 76.8 × 10⁻¹⁶ Ω m² in the ab plane and 1800 along c, with a harmonic mean of 113. A product of over 999 isn't given as a value, since it is only rough, and the k-mesh's noise can make it far too low.", "The mean plasma frequency is 0.65 eV for the majority spin and 1.00 eV for the minority spin, which add in squares. In these sums the two spins have 1.10 and 0.05 states per eV and atom, with root-mean-square velocities of 0.69 and 5.22 × 10⁵ m/s. With one relaxation time, the current's spin polarisation is 41%, in favour of the minority spin.", "The remaining notes are on the crystal's structure and ground state.", "The magnetic order is undecided, since the lowest states are too close to rank with confidence.", "The ground state's Fermi level lies about 0.5 eV below a gap of about 0.3 eV, with 2 holes between them for every 15 atoms."]}, "run_times": {"this_property": ["r²SCAN+rVV10 single point with band energies, 5 runs (15 atoms, 6×6×6 k-mesh, spin-polarised): from 2.5 min (bands at 28 k-points) to 5.0 min (bands at 320 k-points) on 16 vCPUs, summing to 18 min.", "BoltzTraP2, band interpolation and Boltzmann transport, 3 runs (15 atoms, 5 bands): from 2 s (28 irreducible k-points) to 2 s (146 irreducible k-points) on 4 vCPUs (AMD EPYC), summing to 6 s.", "Together these used 4.8 vCPU-hours."]}}